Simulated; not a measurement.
{"formula": "VMo4Ir5", "space_group": "P4/mmm", "property": "Bader charges", "method": {"name": "r²SCAN, with Bader's analysis of the density", "program": "our DFT code", "known_error": "In our tests on over 100 crystals, our DFT code's and VASP's mean charges of an element differed by 0.01 e in the median, and by about 0.3 e at most, in perchlorates, where our DFT code's match a calculation with all the electrons."}, "notes": ["Sites are numbered by element in the order of the structure's list, and are given only where an element's atoms differ by 0.05 e or more.", "A Bader charge is not an oxidation state: in a salt it's usually smaller, and in an alloy it also counts how the atoms share the space.", "Our own script averages the atoms' charges, and gives any maximum of the density on a bond between two like atoms of a non-metal or metalloid to those atoms.", "Electrons between the atoms, as in an electride, count as an atom's unless the density has a maximum there.", "The values leave out spin–orbit coupling."], "caution": "The crystal's structure or ground state is in some doubt; see the notes after the results.", "structure": {"cell": {"a": 2.748, "c": 19.237}, "sites": [["V", "1a", 0, 0, 0], ["Mo", "2g", 0, 0, 0.1959], ["Mo", "2g", 0, 0, 0.3987], ["Ir", "1d", 0.5, 0.5, 0.5], ["Ir", "2h", 0.5, 0.5, 0.0948], ["Ir", "2h", 0.5, 0.5, 0.2973]], "relaxed_in": "r²SCAN", "starting_structure": "a calculated one from the Alexandria database"}, "values": {"mean_charges_e": {"V": 1.18, "Mo": 0.86, "Ir": -0.93}, "charges_of_unlike_sites_e": {"Ir1": -0.86, "Ir2": -1.02, "Ir3": -0.86}, "mean_basin_volumes_Å3": {"V": 9.2, "Mo": 12.6, "Ir": 17.1}}, "ground_state": {"method": "r²SCAN", "program": "our DFT code", "energy_above_hull_meV_per_atom": 30, "magnetic_order": "none", "kind_of_order_is_decided_in_this_method": false}, "notes_on_the_results": {"notes": ["The remaining notes are on the crystal's structure and ground state.", "The magnetic order is undecided, since the lowest states are too close to rank with confidence."]}, "run_times": {"this_property": ["Our DFT code, r²SCAN single point with Bader charges (10 atoms, 676 k-points): 33 s on 4 vCPUs (AMD EPYC)."]}}